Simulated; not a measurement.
{"formula": "Au8Ga", "space_group": "I4/mmm", "property": "optical response and colour of a metal", "method": {"name": "r²SCAN", "program": "dft", "known_error": "In our tests on 21 metals, its reflectance near 633 nm missed the measured one by 4 percentage points in the median, but by 19 to 28 in copper, TiN and AuAl₂, and in an earlier test by 38 in VN."}, "notes": ["The spectrum is that of independent particles, without local fields or spin–orbit coupling. The free electrons' damping isn't calculated, but taken as 0.1 eV. The transitions between bands are smeared by 0.1 eV, and their lifetimes, which would smooth peaks and dips, are left out.", "A reflectance is a flat surface's at normal incidence, and the colour is that of its mirror reflection in daylight. They and ε are means over polarisations. The film is free-standing and has that mean ε, and the sunlight is AM1.5G. The sphere is far smaller than the wavelength, and a value for a range is a mean over photon energy.", "r²SCAN puts the filled d bands of Au too high, so any transitions from them begin too low, in a true metal by some tenths of an eV.", "The lowest plasmon is taken as the first energy at which ε₁ rises through zero with an ε₂ under 2, or under 5 if that zero is sharp."], "structure": {"cell": {"a": 8.718, "c": 4.108}, "sites": [["Au", "8h", 0.3366, 0.3366, 0], ["Au", "8i", 0.3303, 0, 0], ["Ga", "2a", 0, 0, 0]], "relaxed_in": "r²SCAN", "starting_structure": "a guess, made by putting other elements into a known structure and scaling its cell"}, "values": {"unscreened_plasma_energy_of_free_electrons_eV": 7.11, "least_unscreened_plasma_energy_over_polarisations_eV": 6.92, "polarisation_of_plasmon_and_onset": "none, as they are those of the mean ε", "lowest_plasmon_eV": null, "interband_onset_eV": null, "reflectance_percent": {"450 nm": 47, "550 nm": 63, "633 nm": 82, "650 nm": 83}, "permittivity_at_633_nm": {"ε1": -13, "ε2": 5.6}, "interband_ε2": {"0.5 eV": 139, "0.75 eV": 46, "1 eV": 19, "1.25 eV": 11, "1.5 eV": 8.1, "2 eV": 4.9, "3 eV": 8.4, "5 eV": 5.0}, "plasmonic_quality_−ε1/ε2_at_633_nm": 2.3, "colour_CIELAB": {"L*": 85, "a*": 8, "b*": 17, "C*": 19}, "sunlight_absorbed_by_an_opaque_piece_percent": 22, "daylight_through_a_10_nm_film_percent": 48, "width_of_hyperbolic_range_eV": 0.0, "absorption_of_a_small_sphere_in_water_um2_per_um3": {"400 to 700 nm": 28, "700 to 1350 nm": 1.7}, "mean_interband_ε2_from_800_to_2500_nm": 34}, "ground_state": {"method": "r²SCAN", "program": "dft", "energy_above_hull_meV_per_atom": 36, "magnetic_order": "none"}, "notes_on_the_results": {"notes": ["The free electrons' plasma energy is 7.11 eV (6.9 across c and 7.5 along c). The mean ε₁ first rises through zero at 4.92 eV, but with an ε₂ of 5.0 that is too damped to count as a plasmon. With such a loss a zero counts only if its width is under a fifth of its energy, and this one's width is more than that energy. The mean ε has no plasmon up to 23 eV.", "Up to 8 eV, the mean ε₂ of the transitions between bands has a local peak of 8.6 at 3.1 eV. It is already over 1 at 0.3 eV, the lowest energy that is looked at, so no onset is given.", "The absorption of a small sphere of it in water has no strong, clear peak between 0.5 and 5 eV, but rises to 70 μm² per μm³ by 5 eV. The sphere's plasmon needs ε₁ near −3.5 and a small ε₂.", "From 4.83 eV to 5.15 eV, ε₁ is negative for one polarisation and positive for another, and that is the widest of several such stretches. But to count as hyperbolic it has to be larger in size than ε₂ in both, and no such range is 0.05 eV wide. Within that stretch it comes nearest at 4.88 eV, where ε is −0.18 + 5.1i across c and 0.18 + 4.8i along c."]}, "run_times": {"this_property": ["r²SCAN single point with independent-particle optics (9 atoms, 375 k-points, 133 bands, k·p interpolation between the k-points): 2.1 min on 4 vCPUs (Intel Xeon)."]}}